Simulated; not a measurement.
{"formula": "MgNi2", "space_group": "Fd-3m", "property": "magnetic moments under pressure", "method": {"name": "r²SCAN, from cells of slightly less and more volume with the shape and atoms relaxed, at 0 K", "program": "dft", "known_error": "In our tests of r²SCAN on three strongly magnetic metals, the net moment's fall with pressure was within 12% of the measured one in two of them, but three times too small in YFe₂, and in 29 crystals whose d ln m/d ln V was 1 or more, another meta-GGA found no magnetic order in half, and typically differed by a factor of two in the rest."}, "caution": "The crystal's structure or ground state is in some doubt; see the notes after the results.", "values": {"log_moment_slope_with_log_volume": 2.45, "hydrostatic_bulk_modulus_GPa": 138}, "structure": {"origin_choice": 2, "cell": {"a": 6.742}, "sites": [["Mg", "8a", 0.125, 0.125, 0.125], ["Ni", "16d", 0.5, 0.5, 0.5]], "relaxed_in": "r²SCAN", "starting_structure": "a calculated one from the Open Quantum Materials Database"}, "ground_state": {"method": "r²SCAN", "program": "dft", "energy_above_hull_meV_per_atom": 5, "magnetic_order": "ferromagnetic"}, "notes_on_the_results": {"notes": ["With 2% less and more volume (steps of 0.02 in ln V), and the shape and atoms relaxed, in the same magnetic order, the pressure changes by +2.89 and −2.64 GPa, which is a bulk modulus of 138 GPa.", "The integral of the spin density's size, which is 0.25 μB per atom, changes by −5.27% when squeezed and by +4.54% when stretched, so d ln m/d ln V is 2.45. The net moment changes by −0.025 and +0.021 μB per formula unit.", "The remaining notes are on the crystal's structure and ground state.", "The crystal lies 5 meV per atom above another structure of this formula, a measured one (COD 2106100) in space group P6_3/mmc.", "DFT often gives a metal weak moments that the real one lacks, so this one's may not be real."]}, "run_times": {"this_property": ["r²SCAN relaxation in a fixed cell, 3 runs (6 atoms, 11×11×11 k-mesh, spin-polarised, 1 step): 6 to 8 s each on 16 vCPUs, summing to 21 s."]}}